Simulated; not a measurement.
{"formula": "SrMg22Ga6", "space_group": "Fm-3m", "property": "orbital make-up of the electronic states", "method": {"name": "r²SCAN, with Löwdin's projections of the states", "program": "our DFT code", "known_error": "In our tests on 61 crystals, our DFT code and VASP agreed within 0.05 eV on a centre and 1 point on a share nine times in ten, but another choice of orbitals often changes a share by 10 to 60% of itself, and typically moves a centre by 0.1 eV, or by 0.3 for an early metal's d and 0.7 for a metal's p."}, "notes": ["Our DFT code projects the states on free atoms' orbitals, made orthogonal by Löwdin's method, and our own script averages over energy, so counts and shares are approximate.", "A shell's centre is the mean energy of the middle 80% of its filled states, over all its element's atoms, and its marks are the means around their 10% and 90% points. Its count includes its share of the bonds, so a formally empty shell has one too.", "Energies are from the Fermi level, and states are counted down to −17 eV. A shell may have gaps between its marks, so its centre is a mean and needn't be a level. Weight in a distant band can pull a mark far out, and the centre too.", "Densities of states are of both spins, and are converged to about 5%, except beside narrow peaks and in dips. Those at the Fermi level are averaged over about 0.1 eV, so beside a steep edge they take in its tail.", "The empty d shell of Sr is projected on for the shares, and not for the counts.", "The d shell of Sr is wide enough to take in part of the neighbours' states, so its weight at the Fermi level can be too high."], "caution": "Some of these results are doubtful; see the notes after them.", "structure": {"cell": {"a": 13.783}, "sites": [["Sr", "4a", 0, 0, 0], ["Mg", "8c", 0.25, 0.25, 0.25], ["Mg", "32f", 0.3817, 0.3817, 0.3817], ["Mg", "48h", 0, 0.1757, 0.1757], ["Ga", "24e", 0.2623, 0, 0]], "relaxed_in": "r²SCAN", "starting_structure": "a calculated one from the Alexandria database"}, "values": {"filled_shells": {"Ga 4s": {"electrons_per_atom": 1.7, "centre_eV": -6.53, "lower_mark_eV": -8.0, "upper_mark_eV": -2.3}, "Ga 4p": {"electrons_per_atom": 4.0, "centre_eV": -2.35, "lower_mark_eV": -4.4, "upper_mark_eV": -0.6}}, "states_at_the_fermi_level_per_eV_per_atom": 0.31, "mean_states_per_eV_per_atom_in_ranges_from_the_fermi_level": {"−1.5 to 0 eV": 0.42, "−0.3 to 0 eV": 0.46, "0 to 0.3 eV": 0.32, "0 to 1.5 eV": 0.34}, "shares_at_the_fermi_level_percent": {"Ga 4p": 27, "Sr 4d": 10, "Ga 4s": 2, "the rest": 61}, "states_at_the_fermi_level_per_eV_per_atom_of_its_element": {"Sr 4d": 0.87, "Ga 4s": 0.037, "Ga 4p": 0.41}}, "ground_state": {"method": "r²SCAN", "program": "our DFT code", "energy_above_hull_meV_per_atom": 51, "magnetic_order": "none"}, "notes_on_the_results": {"notes": ["Within 1.5 eV of the Fermi level the density of states, per eV and atom and averaged over about 0.1 eV, is highest (0.53) at −1.40 eV. Within 1.5 eV of the Fermi level it is lowest (0.27) at +0.40 eV.", "The rest of the states lies in shells that aren't named, such as most elements' outer s, or in no orbital, as between the atoms. At the Fermi level it is so large that the named shells are a poor description. Most metals' empty p shells aren't projected on, so their neighbours' counts and shares take in part of that weight."]}, "run_times": {"this_property": ["Our DFT code, r²SCAN single point with density of states, 2 runs (29 atoms, 5×5×5 k-mesh, 9×9×9 k-mesh for the density of states): 57 to 65 s each on 16 vCPUs (Intel Xeon).", "Of these, the runs added for the analysis of the shells (methods run: r²SCAN) used 17 vCPU-minutes.", "Of these, the runs added for the analysis of the Fermi level (methods run: r²SCAN) used 15 vCPU-minutes.", "A calculation may also rest on runs that weren't added for it."]}}